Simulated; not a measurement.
{"formula": "PbSe", "space_group": "Fm-3m", "property": "a dopant's or impurity's charge states, levels and formation energy", "of": {"defect": "Bi on Se's site"}, "series": ["Guests on Se's site in PbSe (Fm-3m)", "Bi on Se's site in different crystals"], "results": {"r²SCAN+rVV10": {"method": {"name": "r²SCAN+rVV10 supercell at one k-point, searched from several starting structures in PBEsol, corrected for its size, and set against HSE06's band edges, with the energies of the states that are stable or nearly so from a larger supercell of 128 atoms at four k-points", "program": "VASP 6.6.1 for the supercells and the alignment of the band edges, and our DFT code for the host's permittivities, gap in HSE06 and competing phases, with our own scripts for the search, the relaxations and the size correction", "known_error": "As it's run here, 23 levels of single acceptors were 0.20 eV from measured ones on average, or 48% of their mean depth, and mostly too deep. It gave no value for 1 more, which may be the harder ones. For impurities of all sorts it missed our pass mark in Ge, since it lacked over a fifth of the levels and it often mistook the change from one guest to another: 29 levels were 24% of the gap off on average, and mostly too high. The tests of the method as it's run here weren't blind: the calculation, and our rules for which values count, were refined after results on those cases had been seen, though nothing was fitted to them. With earlier builds and no larger supercell, a blind test missed our pass mark on 15 acceptors, whose depths were 0.20 eV from measured ones on average (75% of the mean depth), and mostly too large. Formation energies were checked only for 8 interstitial 3d metals in Si, and were 0.43 eV (16%) from measured ones on average, and mostly too low.", "formation_energies": "They are VASP's, all lowered by 0.04 eV, which is our DFT code's difference from it on single points at a charge of −1, each with its own elements. That is because VASP's PAW files here are lighter."}, "values": {"host_band_gap_in_HSE06_eV": 0.72, "stable_charges": [0, -1], "transition_levels": [{"charges": "0/-1", "rests_on": "a hydrogen-like model with r²SCAN's band mass", "above_valence_band_eV": 0.0, "below_conduction_band_eV": 0.72, "kind": "shallow acceptor"}], "formation_energy_with_fermi_level_at_valence_band_top_eV": {"0": 1.12, "-1": 1.12}, "formation_energy_with_fermi_level_in_mid_gap_eV": 0.76, "growth_for_these_energies": {"favours_the_defect": "most", "chemical_potentials_from_elements_at_0_K_eV": {"Bi": 0.0, "Se": -1.33}, "in_equilibrium_with": ["elemental Bi", "elemental Pb"]}}, "bader_charges": {"method": "Bader's partition of r²SCAN+rVV10's density in our DFT code, on VASP's structures and spins, in units of e. They are usually much smaller than formal charges.", "by_the_cell's_charge": {"−1": {"guest": -0.68, "atom_that_it_replaces": -0.96, "nearest_neighbours": [{"element": "Pb", "count": 6, "mean_charge": 0.83, "in_the_perfect_crystal": 0.96}]}}}, "second_code": {"method": "Our DFT code repeated the stable states in r²SCAN+rVV10 as single points on VASP's structures and spins, with its own PAW files and its own energies of the elements. It then searched each for a lower electronic state, with the spin free and the atoms held. The structures, the band edges, any change in a larger supercell and any hydrogen-like estimate are taken from the first calculation, so those aren't checked.", "formation_energy_from_the_elements_in_mid_gap": {"VASP_eV": 2.14, "dft_eV": 2.1, "difference_as_percent": -1.9}, "search_by_charge": {"−1": "It found no state more than 0.05 eV lower."}}}, "HSE06": {"method": {"name": "HSE06 supercell at one k-point, with the atoms relaxed from where r²SCAN+rVV10 left them after a search in PBEsol, and corrected for its size, with r²SCAN+rVV10's changes of energy in a larger supercell of 128 atoms at four k-points", "program": "Our DFT code, after the semilocal runs in VASP 6.6.1, with our own scripts for the search, the relaxations and the size correction", "known_error": "As it's run here, 22 levels of single acceptors were 0.12 eV from measured ones on average, or 29% of their mean depth. It gave no value for 2 more, which may be the harder ones. For impurities of all sorts it missed our pass mark in Ge, since it lacked over a fifth of the levels and it often mistook the change from one guest to another: 30 levels were 24% of the gap off on average, and mostly too high. The tests of the method as it's run here weren't blind: the calculation, and our rules for which values count, were refined after results on those cases had been seen, though nothing was fitted to them."}, "values": {"host_band_gap_eV": 0.72, "stable_charges": [0, -1], "transition_levels": [{"charges": "0/-1", "below_conduction_band_eV": 0.57, "doubt": "Its hole may be widely spread, which in so small a cell makes it too deep"}]}}, "DD-RSH-CAM": {"method": {"name": "DD-RSH-CAM supercell at one k-point, with the atoms relaxed from where r²SCAN+rVV10 left them after a search in PBEsol, and corrected for its size, with r²SCAN+rVV10's changes of energy in a larger supercell of 128 atoms at four k-points", "program": "Our DFT code, after the semilocal runs in VASP 6.6.1, with our own scripts for the search, the relaxations and the size correction", "known_error": "As it's run here, 20 levels of single acceptors were 0.53 eV from measured ones on average, or 122% of their mean depth, and mostly too deep. We count that as a miss. It gave no value for 4 more, which may be the harder ones. For impurities of all sorts it missed our pass mark in Ge, since it lacked over a fifth of the levels and it often mistook the change from one guest to another: 30 levels were 23% of the gap off on average, and mostly too high. The tests of the method as it's run here weren't blind: the calculation, and our rules for which values count, were refined after results on those cases had been seen, though nothing was fitted to them."}, "values": {"host_band_gap_eV": 0.54, "stable_charges": [0, -1], "transition_levels": [{"charges": "0/-1", "below_conduction_band_eV": 0.46, "doubt": "Its hole may be widely spread, which in so small a cell makes it too deep"}]}}}, "formation_energy_from_the_elements_in_mid_gap": {"about": "The guest comes from its element at 0 K, and any atom that it replaces returns to its own, so no compound limits their chemical potentials. The Fermi level is in the middle of HSE06's gap, and each method has its own lowest charge there. The elements have r²SCAN's structures and magnetic orders in each method, but for weak moments and moves worth under 0.05 eV, and any change that r²SCAN found in a larger supercell is added in each. Unless it's noted otherwise, the r²SCAN and rev-vdW-DF2 values are VASP's, shifted by our DFT code's difference from it on single points in r²SCAN. The HSE06 value comes from the same code and supercells as its levels, with no dispersion forces. The rev-vdW-DF2 value comes from single points in VASP on r²SCAN's structures and spins, at each charge within 0.5 eV of the lowest in r²SCAN. HSE06's and rev-vdW-DF2's formation energies haven't been checked against measurements.", "r²SCAN+rVV10": {"program": "VASP, shifted towards our DFT code", "charge": -1, "energy_eV": 2.1}, "HSE06": {"program": "our DFT code", "charge": -1, "energy_eV": 2.08, "by_charge_with_fermi_level_at_valence_band_top_eV": {"0": 2.29, "−1": 2.44}}, "rev-vdW-DF2": {"program": "VASP, shifted towards our DFT code", "charge": -1, "energy_eV": 1.94}, "agreement": {"on_the_sign": "they agree", "spread_eV": 0.16, "spread_as_percent_of_the_mean_size": 8}}, "explaining_quantities": {"about": "These are for the first supercell, and the charges that came out stable, except those whose energy is only an estimate. Each functional relaxes from the last one's structure, and stops once it's predicted to gain under 8 meV more (16 in r²SCAN, after its first step), so distances may be a few hundredths of an Å off its own minimum, or still the last one's. One k-point can split bonds that should be equal, by as much as 6% for a soft centre in a narrow gap, and so a splitting of that size doesn't show a real distortion. A guest's move off its site may be false too. Orbitals are Kohn–Sham ones at the supercell's one k-point, which misses the band edges, and count from that functional's own valence-band top with no correction for the cell's charge, so they aren't transition levels. The nearest atoms needn't all be bonded.", "host_band_edges_on_r²SCAN+rVV10's_structure_with_the_mean_potentials_aligned": {"r²SCAN+rVV10": {"valence_band_top_eV": 0.0, "conduction_band_bottom_eV": 0.57}, "HSE06": {"valence_band_top_eV": -0.12, "conduction_band_bottom_eV": 0.6}}, "host_static_permittivity_in_r²SCAN_principal_values": [215.4, 215.4, 215.4], "r²SCAN+rVV10": {"moments_and_shares": "within VASP's atomic spheres", "nearest_atoms_of_the_replaced_atom_Å": {"Pb": [3.07, 3.07, 3.07, 3.07, 3.07, 3.07]}, "by_charge": {"-1": {"no_atom_moved_in_this_functional": true, "nearest_atoms_Å": {"Pb": [3.1, 3.1, 3.11, 3.12, 3.12, 3.12]}, "guest_off_its_site_Å": 0.01, "largest_move_of_a_host_atom_Å": 0.05, "the_cell's_moment_μB": 0, "highest_filled_orbital": {"eV": 0.01, "percent_on_the_guest": 24}, "lowest_empty_orbital": {"eV": 0.91, "percent_on_the_guest": 1}}}}, "HSE06": {"moments_and_shares": "Hirshfeld's and Voronoi's, in our DFT code", "nearest_atoms_of_the_replaced_atom_Å": {"Pb": [3.07, 3.07, 3.07, 3.07, 3.07, 3.07]}, "by_charge": {"0": {"no_atom_moved_in_this_functional": true, "nearest_atoms_Å": {"Pb": [3.14, 3.14, 3.15, 3.15, 3.15, 3.15]}, "guest_off_its_site_Å": 0.01, "the_cell's_moment_μB": 1, "moment_on_the_guest_μB": 0.28, "highest_filled_orbital": {"eV": -0.16, "percent_on_the_guest": 18}, "lowest_empty_orbital": {"eV": 0.33, "percent_on_the_guest": 23}}, "-1": {"nearest_atoms_Å": {"Pb": [3.1, 3.1, 3.1, 3.11, 3.11, 3.11]}, "guest_off_its_site_Å": 0.01, "largest_move_of_a_host_atom_Å": 0.06, "the_cell's_moment_μB": 0, "highest_filled_orbital": {"eV": -0.04, "percent_on_the_guest": 20}, "lowest_empty_orbital": {"eV": 1.08, "percent_on_the_guest": 1}}}}, "DD-RSH-CAM": {"moments_and_shares": "Hirshfeld's and Voronoi's, in our DFT code", "nearest_atoms_of_the_replaced_atom_Å": {"Pb": [3.07, 3.07, 3.07, 3.07, 3.07, 3.07]}, "by_charge": {"0": {"no_atom_moved_in_this_functional": true, "nearest_atoms_Å": {"Pb": [3.14, 3.14, 3.15, 3.15, 3.15, 3.15]}, "guest_off_its_site_Å": 0.01, "the_cell's_moment_μB": 1, "moment_on_the_guest_μB": 0.24, "highest_filled_orbital": {"eV": -0.18, "percent_on_the_guest": 17}, "lowest_empty_orbital": {"eV": 0.23, "percent_on_the_guest": 21}}, "-1": {"no_atom_moved_in_this_functional": true, "nearest_atoms_Å": {"Pb": [3.1, 3.1, 3.11, 3.12, 3.12, 3.12]}, "guest_off_its_site_Å": 0.01, "largest_move_of_a_host_atom_Å": 0.05, "the_cell's_moment_μB": 0, "highest_filled_orbital": {"eV": -0.09, "percent_on_the_guest": 19}, "lowest_empty_orbital": {"eV": 0.91, "percent_on_the_guest": 1}}}}}, "structure": {"host": {"relaxed_in": "r²SCAN+rVV10", "relaxed_by": "our DFT code", "cell": {"a": 6.141}, "sites": [["Pb", "4a", 0, 0, 0], ["Se", "4b", 0.5, 0.5, 0.5]], "starting_structure": "a measured one from the Crystallography Open Database"}, "defect_in_r²SCAN+rVV10": {"supercell_vectors_Å": [[9.211, 0.0, -9.211], [0.0, 9.211, -9.211], [9.211, 9.211, 0.0]], "the_16_nearest_atoms_from_the_guest_by_charge_Å": {"-1": [["Pb", 3.1, -0.01, -0.02], ["Pb", -0.02, 3.1, -0.01], ["Pb", -0.03, -0.01, 3.11], ["Pb", 0.0, 0.0, -3.12], ["Pb", -3.12, 0.0, 0.01], ["Pb", -0.01, -3.12, 0.0], ["Se", 3.07, 0.0, 3.07], ["Se", -3.08, 0.0, -3.08], ["Se", 3.09, 3.08, -0.01], ["Se", 0.01, -3.08, -3.09], ["Se", -3.1, -3.08, 0.01], ["Se", -0.01, 3.08, 3.1], ["Se", 0.01, 3.08, -3.1], ["Se", -0.01, -3.09, 3.1], ["Se", 3.1, -3.09, -0.01], ["Se", -3.1, 3.08, 0.01]]}}}, "notes": {"on all the methods": ["Charges from +1 to −1 were calculated, in a supercell of 54 atoms whose images lie 13.0 Å apart. There, at one mean-value k-point, away from Γ, VASP relaxed 20 defect structures with PBEsol, and then, with r²SCAN+rVV10, the best at each charge that the defect held. A relaxation stops, often at its first step in the second functional, once it is predicted to gain under 4 meV more in the first or 8 meV in the second (16 after its first step), and that gain is counted. One that runs out of steps may have up to 50 meV left. The size correction (after Kumagai and Oba) uses a static permittivity of over 200. Of the structures in PBEsol, 12 began from random distortions, at a charge of −1. Where PBEsol left other forms near the best there, the lowest few were relaxed in r²SCAN+rVV10 too. That stage found no clearly lower state that is counted.", "Spin–orbit coupling is left out, and could move a level in the 6p shell of Bi by half an eV or more, though hardly one in its 6s shell.", "Only the nearest neighbours are listed, so longer bonds may be left out.", "Every value leaves out spin–orbit coupling, which in r²SCAN+rVV10 narrows the host's gap by 0.54 eV (95%).", "The host was relaxed with its symmetry kept. On a coarser k-mesh that both codes took, VASP's gap with the supercell's PAW files differs from our DFT code's in HSE06 by +0.020 eV (+2.7%), and in DD-RSH-CAM by +0.061 eV (+11.4%). The conduction-band bottom is set by our DFT code's gap, so depths below it from VASP's cells would change by as much against VASP's own.", "DD-RSH-CAM's share of exact exchange comes from the electronic permittivity in r²SCAN, and wasn't made self-consistent. Fitted to the screening in the random-phase approximation on r²SCAN's bands, its inverse range is 1.19 Å⁻¹.", "Spin–orbit coupling closes the host's gap in r²SCAN, or nearly does, and may invert its bands, so that gap's change may understate how far the edges move.", "The search can still miss a lower structure. In 91 settled defects of a random sample, twelve further random starting structures at each charge that they held lowered the least energy at some Fermi level by over 0.1 eV in 11, in r²SCAN's first supercell. The median of those falls was 0.4 eV (17% of the gap), and the largest 1.9 eV. Counting unstable charges too, 27 of 424 states fell by over 0.1 eV. This record's values include no such further random structures.", "To scale any error here, 0.1 eV is 14% of this crystal's gap in HSE06. The tests and other runs of ours that the methods' notes cite mostly used earlier builds of the programs."], "on r²SCAN+rVV10": ["Aligned by the mean electrostatic potential, HSE06's valence-band top lies 0.12 eV below r²SCAN+rVV10's, and its conduction-band bottom 0.03 eV above r²SCAN+rVV10's, whose gap is 0.57 eV with the supercell's settings. Unless it is said below, a deep level stays put while those edges move, so its depth changes by that edge's shift.", "With r²SCAN+rVV10, VASP also relaxed the states that are stable or nearly so in a larger supercell, of 128 atoms whose images lie 17.4 Å apart, and corrected them likewise. That changed their energies by −0.05 eV at −1. In that cell they and the perfect crystal were last relaxed with four k-points in place of one, which by itself changed their energies by up to 0.01 eV. The results include those changes, while the structures are the first cell's. Any other charge takes the change of the nearest one that was repeated. Counting from the valence-band top, the first cell alone gave (0/−1) shallow, under 0.01 eV from the valence-band top by a hydrogen-like model.", "The level (0/−1) is shallow: no deeper state of its hole was found by a search that began in PBEsol, and a hydrogen-like model with a calculated band mass of 0.15 free-electron masses binds it by under 0.01 eV.", "At a charge of −1, it has 6 Pb at 3.11 Å, where Se had 6 Pb at 3.07 Å.", "The chemical potentials rest on energies at 0 K in r²SCAN+rVV10, by our DFT code, of the elements, the host and any competing phases, each relaxed within its symmetry and searched for lower magnetic states in small cells. Those phases were picked from lists of known and predicted crystals by earlier calculations and learned potentials' estimates, so one may have been missed. Unmeasured cells that seem to be only the host with a little of the guest weren't counted."], "on HSE06": ["Our DFT code then relaxed the perfect cell and two of the defect's structures in HSE06, on the same lattice but without dispersion forces. The perfect cell's atoms hardly moved. The valence-band top is the perfect cell's highest level, moved by HSE06's step from its k-point to the true top, and the gap of 0.7 eV is HSE06's by our DFT code.", "A carrier is widely spread in the hybrid. In so small a cell such a hole's exchange with itself and the size correction tend to make its level too deep, and it may really be shallow.", "At each structure's end our DFT code searched for a lower electronic state, with the net spin free. The atoms were held in that search, so it can miss a state that is lower only once they have moved. For the states that count it found none more than 0.03 eV lower.", "With r²SCAN+rVV10, VASP also relaxed the states that are stable or nearly so in a larger supercell, of 128 atoms whose images lie 17.4 Å apart, and corrected them likewise. That changed their energies by −0.05 eV at −1. In that cell they and the perfect crystal were last relaxed with four k-points in place of one, which by itself changed their energies by up to 0.01 eV. HSE06 wasn't run in that cell, and its energies at those charges are given the same changes. Any other charge takes the change of the nearest one that was repeated.", "As the Fermi level rises through the gap, the defect's charge goes from 0 to −1. (0/−1) lies 0.15 eV above the valence-band top and 0.57 eV below the conduction-band bottom. No positive state was found to be stable in the gap.", "Counting from the valence-band top, the study from r²SCAN+rVV10's energies, in the same gap, has (0/−1) shallow, under 0.01 eV from the valence-band top by a hydrogen-like model.", "At a charge of −1, it has 6 Pb at 3.10 Å, where Se had 6 Pb at 3.07 Å. At a charge of 0, with one unpaired electron, it has 6 Pb at 3.15 Å, where Se had 6 Pb at 3.07 Å.", "The defect's own relaxation in HSE06 gained 0.00 eV at 0 and 0.01 eV at −1. At a charge of 0 a carrier has a wide orbital, which in so small a cell gains up to 0.08 eV too much by exchange with itself, so it may be bound that much less.", "The following capture's numbers are only for information, and aren't settled, since a carrier has a wide orbital, which so small a cell confines. At a charge of 0 the defect can capture an electron from the conduction-band bottom, which frees 0.57 eV. The atoms then move, by 2.7 amu^½ Å in mass-weighted distance, and give 0.16 eV to phonons, so the emission peaks at 0.41 eV. Of that relaxation, 0.08 eV is the correction for the cell's size, mostly for the ions' polarisation beyond it. The motion and its forces are only those within the cell. They relax too little within the cell for the phonons' energy to be told from noise, but by a classical estimate the band is 0.21 eV wide at half its height at 300 K. As it came, that energy is 11 meV, for a Huang–Rhys factor of 14.7, which is only for information. The two states' parabolas cross 0.27 eV up, which is the classical barrier to capture without light. Any error in HSE06's gap passes into these energies."], "on DD-RSH-CAM": ["Our DFT code then relaxed the perfect cell and two of the defect's structures in DD-RSH-CAM, on the same lattice but without dispersion forces. The perfect cell's atoms hardly moved. The valence-band top is the perfect cell's highest level, moved by DD-RSH-CAM's step from its k-point to the true top, and the gap of 0.5 eV is DD-RSH-CAM's by our DFT code. DD-RSH-CAM's share of exact exchange falls from 100% at short range to 6% at long range, which is the inverse of the crystal's electronic permittivity, and is half way between at 0.4 Å.", "A carrier is widely spread in the hybrid. In so small a cell such a hole's exchange with itself and the size correction tend to make its level too deep, and it may really be shallow.", "At each structure's end our DFT code searched for a lower electronic state, with the net spin free. The atoms were held in that search, so it can miss a state that is lower only once they have moved. For the states that count it found none more than 0.03 eV lower.", "With r²SCAN+rVV10, VASP also relaxed the states that are stable or nearly so in a larger supercell, of 128 atoms whose images lie 17.4 Å apart, and corrected them likewise. That changed their energies by −0.05 eV at −1. In that cell they and the perfect crystal were last relaxed with four k-points in place of one, which by itself changed their energies by up to 0.01 eV. DD-RSH-CAM wasn't run in that cell, and its energies at those charges are given the same changes. Any other charge takes the change of the nearest one that was repeated.", "As the Fermi level rises through the gap, the defect's charge goes from 0 to −1. (0/−1) lies 0.08 eV above the valence-band top and 0.46 eV below the conduction-band bottom. No positive state was found to be stable in the gap.", "Counting from the valence-band top, the study from r²SCAN+rVV10's energies, in HSE06's gap of 0.7 eV, has (0/−1) shallow, under 0.01 eV from the valence-band top by a hydrogen-like model.", "At a charge of −1, it has 6 Pb at 3.11 Å, where Se had 6 Pb at 3.07 Å. At a charge of 0, with one unpaired electron, it has 6 Pb at 3.15 Å, where Se had 6 Pb at 3.07 Å.", "The defect's own relaxation in DD-RSH-CAM gained 0.00 eV at 0 and 0.00 eV at −1. At a charge of 0 a carrier has a wide orbital, which in so small a cell gains up to 0.10 eV too much by exchange with itself, so it may be bound that much less."]}, "run_times": ["HSE06 single point, with a search for lower states, in our DFT code, 2 runs (54 atoms): 208 to 262 s each on 8 vCPUs (AMD EPYC, Intel Xeon).", "HSE06 relaxation, with a search for lower states, in our DFT code, 3 runs (54 atoms): 107 to 956 s each on 8 vCPUs (AMD EPYC, Intel Xeon).", "HSE06 band edges of the host in our DFT code (2 atoms): 6 s on 16 vCPUs (AMD EPYC).", "DD-RSH-CAM single point, with a search for lower states, in our DFT code (54 atoms): 393 s on 8 vCPUs (AMD EPYC).", "DD-RSH-CAM relaxation, with a search for lower states, in our DFT code, 3 runs (54 atoms): 129 to 636 s each on 8 vCPUs (AMD EPYC, Intel Xeon).", "DD-RSH-CAM band edges of the host in our DFT code (2 atoms): 6 s on 16 vCPUs (AMD EPYC).", "HSE06 single point of a reference in our DFT code, 2 runs (2 to 3 atoms): 16 to 17 s each on 8 vCPUs (AMD EPYC).", "r²SCAN+rVV10 single point, with a search for lower states, in our DFT code, 2 runs (54 atoms): 60 to 184 s each on 8 vCPUs (AMD EPYC, Intel Xeon).", "r²SCAN+rVV10 single point of a reference in our DFT code, 2 runs (2 to 3 atoms): 3 to 14 s each on 8 vCPUs (AMD EPYC, Intel Xeon)."]}